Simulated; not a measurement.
{"formula": "Na2SrHfS4", "space_group": "P2/m", "property": "refractive index and optical absorption", "method": {"name": "r²SCAN by independent particles, moved to HSE06's gap, without excitons, local fields, phonons or spin–orbit coupling", "program": "dft", "known_error": "In our tests on 54 crystals with direct gaps over 1.2 eV, it missed the refractive index measured below the gap by 3% on average, while Abbe numbers were about a quarter too high, and absorption near the edge was often only half the measured."}, "notes": ["The onsets share the error of HSE06's gap. In our tests on 150 semiconductors to which it gave 1 to 4 eV, HSE06 missed the measured gap by 0.3 eV on average, and was up to about 1 eV too narrow in ionic ones.", "The remaining notes are on the crystal's structure and ground state.", "The gap in r²SCAN is typically 20 to 30% too narrow, by our tests."], "values": {"refractive_index_at_long_wavelengths": 2.27, "electronic_permittivity": 5.17, "refractive_index_at_589_nm": 2.43, "refractive_index_at_589_nm_by_polarisation": {"at 43° from a": 2.28, "along b": 2.5, "at 24° from c": 2.5}, "birefringence_at_long_wavelengths": 0.171, "birefringence_at_589_nm": 0.227, "abbe_number": null, "onset_of_direct_absorption_at_1_per_μm_eV": 2.51, "onset_above_band_gap_eV": 0.26, "onset_of_direct_absorption_at_10_per_μm_eV": 3.7, "direct_absorption_at_589_nm_per_μm": 0, "efficiency_of_an_ideal_solar_cell_0.5_μm_thick_by_direct_absorption_percent": 10.5}, "structure": {"cell": {"a": 6.97, "b": 3.917, "c": 7.045, "beta": 108.99}, "sites": [["Na", "1a", 0, 0, 0], ["Na", "1f", 0, 0.5, 0.5], ["Sr", "1e", 0.5, 0.5, 0], ["Hf", "1g", 0.5, 0, 0.5], ["S", "2m", 0.2716, 0, 0.7155], ["S", "2n", 0.2792, 0.5, 0.2864]], "relaxed_in": "r²SCAN", "starting_structure": "a calculated one from the Alexandria database"}, "ground_state": {"method": "r²SCAN", "program": "dft", "energy_above_hull_meV_per_atom": 76, "magnetic_order": "none"}, "notes_on_the_results": {"notes": ["Every transition is moved up by 0.58 eV, which makes the least direct gap 2.24 eV, as in HSE06. That is also its band gap.", "The transition across r²SCAN's least direct gap, at Γ, is weak: its Kane energy 2|p|²/m is 0.12 eV, as a mean over polarisations. The first transition at that point whose mean Kane energy is 1 eV or more lies 1.33 eV higher.", "Some polarisation reaches 1 per μm at 2.34 eV, and at 3.54 eV all of them do, a spread of 1.20 eV. The first polarisation lies along b and the last at 26° from a, 90° apart.", "Up to 9 eV, the mean ε₂, smoothed by 0.1 eV, has peaks of 9.1 at 4.1 eV and 5.8 at 6.9 eV.", "The mean index rises by 0.1389 from 656 to 486 nm, for an Abbe number of 10.3, which doesn't count, since the crystal absorbs at or near those wavelengths.", "Sunlight (AM1.5G) offers 9.9 mA/cm² above the band gap of 2.24 eV, of which a film 500 nm thick on a mirror, with no reflection at its front, absorbs 5.9. With only the radiative loss of a perfect absorber with that gap, a film's efficiency would be 10.5%."]}, "run_times": {"this_property": ["HSE06 single point with band energies (8 atoms, 54 k-points, bands at 5 k-points): 17 s on 16 vCPUs (Intel Xeon).", "r²SCAN single point with independent-particle optics (8 atoms, 96 k-points, 24-point k-mesh for the optics, 84 bands, k·p interpolation between the k-points): 42 s on 4 vCPUs (Intel Xeon).", "r²SCAN single point with independent-particle optics (8 atoms, 96 k-points, 1 k-point for the optics, 25 empty bands): 16 s on 4 vCPUs (Intel Xeon).", "Together these used 8.4 vCPU-minutes."]}}